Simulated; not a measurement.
{"formula": "LiNbF6", "space_group": "R-3", "property": "lattice thermal conductivity", "of": {"temperature_K": 300}, "method": {"name": "the phonons' Boltzmann equation with three-phonon, four-phonon and isotope scattering, and wave-like tunnelling between branches, on forces from r²SCAN", "program": "The DFT code, phono3py 4.13 and FourPhonon 1.3, with our own scripts for the force constants", "known_error": "In our tests near 300 K, some in PBEsol, crystals that were too anharmonic for this method or had imaginary modes came out at 0.3 to 4 times the measured value."}, "notes": ["The crystal is taken as perfectly ordered, and any mixing of its elements on one kind of site, as in a solid solution, would usually lower the conductivity, and greatly if their masses differ widely.", "Wavevectors q are in the reciprocal axes of the conventional cell.", "The remaining notes are on the crystal's structure and ground state.", "The gap of a halide in r²SCAN is typically 25 to 35% too narrow, by our tests."], "caution": "Some of these results are doubtful; see the notes after them.", "values": {"conductivity_W_per_m_K": null}, "structure": {"cell": {"a": 5.203, "c": 13.611}, "sites": [["Li", "3a", 0, 0, 0], ["Nb", "3b", 0, 0, 0.5], ["F", "18f", 0.0091, 0.4027, 0.2475]], "relaxed_in": "r²SCAN", "starting_structure": "a calculated one from the Materials Project"}, "ground_state": {"method": "r²SCAN", "program": "dft", "energy_above_hull_meV_per_atom": 0, "magnetic_order": "none"}, "notes_on_the_results": {"notes": ["The conductivity isn't settled, since at 300 K the calculated widths of its phonons are on average 8.2% of their frequencies, and we trust this perturbation theory only up to 8%. Without four-phonon scattering, whose calculated rates are unsure once they are so high, the mean width would be 4.8%. The fitted force constants give no imaginary phonon.", "The solution itself came to 1.56 W/(m K), as a mean over directions. That and the figures below may be far off, and count as no values. In our tests, crystals that were too anharmonic mostly came out at 0.4 to 0.9 times their measured conductivities, but CuI at 4 times. The force constants were fitted to the forces in 170 randomly displaced supercells, with Born charges found by perturbation theory with r²SCAN.", "By direction, the solution came to 1.48 W/(m K) in the plane of a and b, and 1.72 along c.", "The heat capacity is 2.54 MJ/(m³ K). In displacements as large as classical thermal motion's, the cubic forces are 19% of the harmonic ones. The strongest bonds set that figure, which says little of a loosely held atom. Over all the modes, most of which carry little heat, the phonons' widths are on average 8.2% of their frequencies, and would be 4.8% without four-phonon scattering. Four-phonon collisions make 28% of the scattering of those that carry the heat.", "Half of the heat is carried by phonons below 56 cm⁻¹, and nine tenths below 366, in a spectrum that reaches 717 and whose widest gap runs from 404 to 550. Half is carried by free paths of over 4.6 nm, in modes that hold 2.4% of the heat capacity. Half is carried by phonons that are faster than 2.1 km/s, and half by those that live longer than 2.3 ps. These medians follow whichever modes still carry the heat, so more scattering can raise them.", "By frequency, in steps of 100 cm⁻¹ from zero, the shares of the heat are 77, 6, 6, 1, 0, 3 and 6%. By branch, counted from the lowest at each wavevector, the first 6 carry 28, 27, 20, 2, 2 and 1%, and the other 18 together 20%.", "These are the 8 modes with the largest shares of the heat on this mesh of 1,089 wavevectors, each with its number of equivalent wavevectors, its frequency, speed and lifetime, and their joint share: branch 1 at q = (1/11, 0, 0), ×6, 16 cm⁻¹, 2.8 km/s, 18 ps, 4.0%; branch 2 at q = (1/11, 0, 0), ×6, 16 cm⁻¹, 2.8 km/s, 18 ps, 4.0%; branch 3 at q = (1/11, 0, 0), ×6, 21 cm⁻¹, 3.6 km/s, 8.5 ps, 3.0%; branch 3 at q = (0, 0, 1/3), ×2, 33 cm⁻¹, 4.0 km/s, 12 ps, 2.4%; branch 3 at q = (1/11, 0, 1/3), ×6, 39 cm⁻¹, 3.5 km/s, 5.3 ps, 1.9%; branch 2 at q = (0, 1/11, 1/3), ×6, 24 cm⁻¹, 2.5 km/s, 10 ps, 1.8%; branch 1 at q = (1/11, 0, 1/3), ×6, 20 cm⁻¹, 2.0 km/s, 14 ps, 1.6%; branch 3 at q = (0, 1/11, 1/3), ×6, 42 cm⁻¹, 3.6 km/s, 3.2 ps, 1.2%. The modes nearest Γ also stand for the longer waves that the mesh misses, so their shares, and those of the lowest frequencies, depend on the mesh. The four-phonon rates are sampled at random, so the lifetime and share of a mode that is scattered mostly that way can be far off.", "It would be 43% higher without four-phonon scattering, the same with one isotope of each element, and the same by relaxation times, which treat every collision as resisting the flow. Tunnelling between modes gives 21% of it, or 0.34 W/(m K), which is left out of the shares of the heat above. Our own correction for the longest sound waves, which phono3py's mesh samples poorly, gives 8% of the conductivity. In grains of 100 nm, whose walls scatter every phonon, it is 1.43 W/(m K), or 92% as much. That includes 0.34 W/(m K) of tunnelling, which was calculated again with the walls' scattering added to the modes' widths. Of the heat in those grains, tunnelling aside, half is carried below 61 cm⁻¹ and nine tenths below 569, and the lowest three branches carry 72%. With tunnelling, the conductivity within such a grain is 1.37 W/(m K) along a, 1.37 along b and 1.56 along c. Tunnelling isn't calculated again for the mean values without four-phonon scattering and with one isotope of each element, but is held at 0.34 W/(m K).", "By the fitted force constants, the lowest optical mode at Γ is 80 cm⁻¹, with 100% of its kinetic energy on F; and the lowest mode of the waves that double the cell, at q = (0, 1/2, 1), is 59 cm⁻¹, with 49% of its kinetic energy on F and 47% on Nb. A mode can be low because its atoms are heavy, so these shares needn't show which atom is held most loosely.", "At 300 K its phonons are strongly damped. Heat then also shifts their frequencies, which is left out, and can change the value by a third or more.", "A separate calculation of its harmonic spectrum, by frozen waves, found no imaginary mode at its own wavevectors."]}, "run_times": {"this_property": ["Drawing of randomly displaced supercells: 1 s on 4 vCPUs (Intel Xeon).", "r²SCAN single point, 174 runs: from 6 s (24 atoms, 9 k-points) to 17 s (40 atoms, 9 k-points) on 4 vCPUs (AMD EPYC), summing to 34 min.", "r²SCAN DFPT permittivity and Born charges with their ground state (8 atoms, 98 k-points, further k-points of its own for the field's response): 6 s on 16 vCPUs (AMD EPYC).", "phono3py and FourPhonon, phonon Boltzmann transport with three-phonon scattering and randomly sampled four-phonon processes, after a fit of force constants to given forces (8 atoms, 1,089 three-phonon q-points): 3.4 min on 16 vCPUs (AMD EPYC).", "Together these used 3.2 vCPU-hours."]}}